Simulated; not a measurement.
{"formula": "BN", "space_group": "P6_3/mmc", "property": "point defect", "of": {"defect": "interstitial Cr"}, "method": {"name": "HSE06 supercell at one k-point, with the atoms relaxed from where r²SCAN+rVV10 left them after a search in PBEsol, and corrected for its size", "program": "VASP 6.6.1, with our DFT code for the band gap and the permittivities, and pydefect 0.10.1 for the correction", "known_error": "Twelve levels of V to Ni in five semiconductors, none an oxide or halide, lay 0.2 eV too near the valence band on average and up to 0.75; those tests had no relaxation in the hybrid. This method failed a later check on impurities of many sorts, though it would have passed without the cases in Ge. It missed 11 of 52 measured levels, and we allowed at most a fifth. With each missed one put at a band edge, it was off by 17% of the gap on average, and a guess of mid-gap by 24%. That leaves out 54 more, which it hadn't settled or hadn't been run for. Of the 33 in hosts other than Ge it missed 2, and was off by 9%, against that guess's 24%."}, "notes": ["Charges from +4 to −2 were calculated, in a supercell of 96 atoms whose images lie 9.9 Å apart. There, at one mean-value k-point, away from Γ, VASP relaxed 23 defect structures with PBEsol, and then, with r²SCAN+rVV10, the best at each charge that the defect held. A relaxation stops, often at its first step in the second functional, once it is predicted to gain under 4 meV more in the first or 8 meV in the second, and that gain is counted. One that runs out of steps may have up to 50 meV left. The size correction (after Kumagai and Oba) uses a static permittivity of 3.2 to 6.3 by axis.", "Only its likeliest places were calculated, so a lower one may have been missed. Only the nearest neighbours are listed, so longer bonds may be left out.", "The remaining notes are on the crystal's structure and ground state.", "The gap in r²SCAN+rVV10 is typically 20 to 30% too narrow, by our tests."], "caution": "Some of these results are doubtful; see the notes after them.", "structure": {"cell": {"a": 2.501, "c": 6.526}, "sites": [["B", "2c", "1/3", "2/3", 0.25], ["N", "2d", "1/3", "2/3", 0.75]], "relaxed_in": "r²SCAN+rVV10", "starting_structure": "a measured one from the Crystallography Open Database"}, "values": {"stable_charges": null, "transition_levels": null}, "ground_state": {"method": "r²SCAN+rVV10", "program": "our DFT code", "energy_above_hull_meV_per_atom": 0, "magnetic_order": "none"}, "notes_on_the_results": {"notes": ["The defect's levels aren't settled, since at a charge of −2 the whole cell rearranged. Started from the same rearrangement, the perfect supercell gains nothing that matters in PBEsol, so the rearrangement is the defect's own, and reaches too far for this cell. The study goes on without counting those runs of the defect, so none of the numbers below is settled. That leaves no calculated state at a charge of −2, though one there may be stable. It may lie far lower, so any formation energy below may be far too high, and any charge beyond those that were calculated is a guess.", "VASP then relaxed the perfect cell and six of the defect's structures in HSE06, on the same lattice but without dispersion forces. The perfect cell's atoms hardly moved. The valence-band top is the perfect cell's highest level, moved by r²SCAN's step from its k-point to the true top, and the gap of 5.5 eV is HSE06's by our DFT code.", "As the Fermi level rises through the gap, the defect's charge goes from +2 to +1, then 0, then −1. (+2/+1) lies 2.07 eV above the valence-band top and 3.45 eV below the conduction-band bottom. (+1/0) lies 3.34 eV above the valence-band top and 2.18 eV below the conduction-band bottom. (0/−1) lies 5.48 eV above the valence-band top and 0.04 eV below the conduction-band bottom.", "Counting from the valence-band top, the study from r²SCAN+rVV10's energies, in the same gap, has (+2/+1) at 1.82 eV; (+1/0) at 3.23 eV; (0/−1) at 5.32 eV.", "At a charge of +2, with four unpaired electrons and 94% of the atoms' spin on one Cr, it has 6 N at 2.20 to 2.41 Å and 6 B at 2.34 to 2.42 Å. At a charge of +1, with one unpaired electron and 90% of the atoms' spin on one Cr, it has 6 N at 2.19 Å and 6 B at 2.24 Å. At a charge of 0, it has 6 B at 2.20 Å and 6 N at 2.20 Å. At a charge of −1, with three unpaired electrons and 86% of the atoms' spin on one Cr, it has 6 B at 2.15 to 2.38 Å and 6 N at 2.24 to 2.46 Å.", "The defect's own relaxation in HSE06 gained 0.01 eV at +3, 0.02 eV at +2, 0.01 eV at +1, 0.01 eV at 0 and 0.02 eV at −1.", "At a charge of 0 the defect can capture a hole from the valence-band top, which frees 3.34 eV. Its luminescence isn't settled, since its levels aren't, so these numbers are only for information. The atoms then move, by 0.6 amu^½ Å in mass-weighted distance, and give 0.34 eV to phonons, so the emission peaks at 3.00 eV. Of that relaxation, 0.14 eV is the correction for the cell's size, mostly for the ions' polarisation beyond it. The motion and its forces are only those within the cell. By the forces that set off that motion, the phonons' mean energy is 136 meV, and so the Huang–Rhys factor is 2.5. That makes the band 0.51 eV wide at half its height in the cold, and 0.51 eV at 300 K. The two states' parabolas cross 6.5 eV up, which is the classical barrier to capture without light. Any error in HSE06's gap passes into these energies.", "At a charge of −1 and −2 at least one starting structure didn't settle, or rearranged the whole cell, and is left out. Where Cr has a partly filled d or f shell, its levels are less sure, since its starting structures and spins come from semilocal functionals, and a hybrid too can misplace such a shell.", "These further numbers aren't settled. A state at a charge of −2 isn't counted, since the whole cell rearranged before the hybrid's own relaxation. If it is counted, then by HSE06's own states, at +3, +2, +1, 0, −1 and −2, the uncounted state at a charge of −2 misses being stable by 0.81 eV.", "No functional gave this defect settled charges or levels, so there are none to compare.", "Across a series of dopants between the atoms in this crystal, r²SCAN+rVV10, HSE06 and DD-RSH-CAM agree on the trend of the levels that all three give as values. Among 7 dopants, 41 pairs of those levels have the same charges and lie at least 5% of the gap apart in some functional, and all three put 41 of these pairs in the same order. That leaves out any level that one of them doesn't settle, on which they may agree less. On whether a dopant can turn positive, negative, both or neither anywhere in the gap, they agree for 7 of the 7 whose stable charges all three give."]}, "run_times": {"this_property": ["Our DFT code, r²SCAN single point, 2 runs (4 atoms): 3 s (324 k-points) and 7 s (1,350 k-points) on 4 vCPUs.", "Our DFT code, r²SCAN single point with band energies, 4 runs (4 atoms): from 2 s (720 k-points, bands at 4 k-points) to 4 s (324 k-points, bands at 140 k-points) on 4 vCPUs, summing to 12 s.", "Our DFT code, HSE06 single point with band energies (4 atoms, 192 k-points, bands at 6 k-points): 12 s on 16 vCPUs (AMD EPYC).", "Our DFT code, r²SCAN DFPT Γ-point phonons, permittivity and Born charges with their ground state (4 atoms, 324 k-points, further k-points of its own for the field's response): 8 s on 4 vCPUs (Intel Xeon 6975P-C).", "pydefect, finite-size charge corrections, 38 runs: 2 to 4 s each on 4 vCPUs (AMD EPYC), summing to 1.9 min.", "Its runs, timed or not, include those on the perfect crystal, and the semilocal search for the defect's structures."]}}